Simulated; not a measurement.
{"formula": "La3MnFeS7", "space_group": "P6_3", "property": "phonon spectrum", "method": {"name": "harmonic phonons by finite displacements in r²SCAN", "program": "The DFT code for the forces and phonopy 4.13 for the interpolation, with our own scripts for the force constants and sums", "known_error": "In our tests of r²SCAN on magnetic insulators, mostly with a U, the highest optical frequency at Γ, without any longitudinal shift, was typically 1% from the measured one and at worst 35% (17 crystals), and the entropy, which lacks the spins' part, up to 22% too low (4)."}, "notes": ["The force constants are from frozen waves at 4 distinct wavevectors, on a superlattice that is at least 12 Å across.", "The LO–TO splitting is from Born charges and ε∞ found by perturbation theory with PBEsol+U, on the crystal as relaxed in PBEsol+U, with a U of 3.5 eV on Fe and 3.9 eV on Mn, so the longitudinal modes and the highest frequency are less sure than the rest.", "The optical frequencies at Γ are without the shift of the longitudinal modes.", "The sums over the modes are given whether or not the crystal survives to each temperature, and leave out anharmonicity, thermal expansion and the spins' part.", "An instability between the calculated wavevectors could be missed, as could a weak one to a uniform strain.", "The Debye temperature is that of a Debye spectrum with the same mean frequency, and can lie far from the usual one, which rests on the sound waves.", "The dispersion's lines are in the reciprocal axes of the conventional cell, and run from Γ up to the wave that doubles the primitive cell. A point with * is interpolated, which is least sure for the lowest branches, and can make a real mode imaginary. At ζ = 0 the longitudinal modes have their shift for that direction.", "The remaining notes are on the crystal's structure and ground state.", "r²SCAN can choose the wrong magnetic order, or give one to a crystal that really has none."], "caution": "The crystal's structure or ground state is in some doubt; see the notes after the results.", "values": {"has_imaginary_modes": false, "highest_frequency_cm-1": 387, "optical_frequencies_at_gamma_cm-1": [52, 70, 70, 70, 70, 77, 79, 81, 81, 85, 91, 91, 104, 104, 116, 116, 120, 120, 130, 130, 131, 138, 138, 138, 140, 154, 154, 158, 164, 169, 169, 176, 185, 185, 185, 187, 187, 188, 196, 196, 200, 200, 204, 214, 214, 214, 214, 230, 233, 241, 241, 241, 243, 243, 248, 262, 263, 264, 264, 282, 282, 331, 333, 345, 345, 357, 357, 376, 378], "highest_longitudinal_frequency_at_gamma_cm-1": 387, "frequencies_at_zone_boundary_cm-1": {"M": [42, 44, 46, 49, 63, 68, 71, 73, 76, 80, 82, 83, 88, 89, 93, 100, 100, 103, 117, 120, 120, 126, 127, 130, 138, 139, 143, 146, 151, 153, 154, 163, 173, 175, 179, 181, 182, 183, 186, 189, 193, 195, 198, 200, 206, 209, 214, 214, 217, 222, 228, 235, 236, 241, 241, 245, 253, 258, 261, 263, 274, 276, 279, 280, 332, 332, 345, 356, 359, 362, 377, 378], "A": [51, 51, 54, 54, 70, 70, 72, 72, 74, 74, 92, 92, 96, 96, 96, 96, 109, 109, 118, 118, 118, 118, 131, 131, 135, 135, 141, 141, 164, 164, 164, 164, 166, 166, 178, 178, 181, 181, 181, 181, 195, 195, 197, 197, 207, 207, 208, 208, 218, 218, 227, 227, 237, 237, 248, 248, 254, 254, 260, 260, 272, 272, 277, 277, 335, 335, 349, 349, 352, 352, 385, 385], "L": [53, 53, 60, 60, 66, 66, 72, 72, 79, 79, 84, 84, 91, 91, 102, 102, 108, 108, 120, 120, 126, 126, 129, 129, 133, 133, 143, 143, 162, 162, 166, 166, 171, 171, 173, 173, 179, 179, 182, 182, 195, 195, 201, 201, 202, 202, 211, 211, 217, 217, 223, 223, 239, 239, 242, 242, 253, 253, 262, 262, 273, 273, 279, 279, 335, 335, 350, 350, 351, 351, 385, 385]}, "dispersion_cm-1": {"(ζ, 0, 0)": {"ζ = 0": [0, 0, 0, 52, 70, 70, 70, 70, 77, 79, 81, 81, 85, 91, 91, 104, 104, 116, 117, 120, 120, 130, 130, 131, 138, 138, 140, 145, 154, 158, 158, 164, 169, 169, 176, 185, 185, 185, 187, 188, 190, 196, 200, 200, 204, 207, 214, 214, 215, 228, 230, 233, 241, 241, 241, 243, 248, 262, 263, 264, 264, 267, 282, 285, 331, 333, 345, 357, 357, 361, 376, 378], "ζ = 1/4*": [25, 26, 42, 53, 62, 66, 71, 74, 75, 77, 80, 82, 85, 91, 94, 102, 103, 113, 117, 119, 120, 128, 128, 131, 138, 139, 141, 145, 153, 153, 156, 164, 171, 173, 178, 180, 183, 184, 186, 190, 193, 195, 199, 200, 205, 208, 213, 215, 217, 225, 228, 234, 238, 239, 244, 245, 251, 258, 261, 263, 270, 271, 281, 284, 332, 333, 345, 356, 358, 361, 376, 378], "ζ = 1/2": [42, 44, 46, 49, 63, 68, 71, 73, 76, 80, 82, 83, 88, 89, 93, 100, 100, 103, 117, 120, 120, 126, 127, 130, 138, 139, 143, 146, 151, 153, 154, 163, 173, 175, 179, 181, 182, 183, 186, 189, 193, 195, 198, 200, 206, 209, 214, 214, 217, 222, 228, 235, 236, 241, 241, 245, 253, 258, 261, 263, 274, 276, 279, 280, 332, 332, 345, 356, 359, 362, 377, 378]}, "(ζ, ζ, 0)": {"ζ = 0": [0, 0, 0, 52, 70, 70, 70, 70, 77, 79, 81, 81, 85, 91, 91, 104, 104, 116, 117, 120, 120, 130, 130, 131, 138, 138, 140, 145, 154, 158, 158, 164, 169, 169, 176, 185, 185, 185, 187, 188, 190, 196, 200, 200, 204, 207, 214, 214, 215, 228, 230, 233, 241, 241, 241, 243, 248, 262, 263, 264, 264, 267, 282, 285, 331, 333, 345, 357, 357, 361, 376, 378], "ζ = 1/3*": [43, 50, 53, 53, 59, 59, 71, 72, 72, 81, 81, 82, 91, 96, 96, 98, 105, 105, 105, 119, 119, 124, 130, 130, 138, 142, 142, 144, 152, 152, 158, 158, 173, 178, 178, 181, 181, 181, 190, 192, 192, 197, 197, 198, 207, 208, 215, 215, 220, 220, 222, 237, 237, 238, 244, 244, 253, 257, 262, 271, 271, 277, 278, 278, 332, 332, 345, 359, 359, 361, 377, 377], "ζ = 1/2": [42, 44, 46, 49, 63, 68, 71, 73, 76, 80, 82, 83, 88, 89, 93, 100, 100, 103, 117, 120, 120, 126, 127, 130, 138, 139, 143, 146, 151, 153, 154, 163, 173, 175, 179, 181, 182, 183, 186, 189, 193, 195, 198, 200, 206, 209, 214, 214, 217, 222, 228, 235, 236, 241, 241, 245, 253, 258, 261, 263, 274, 276, 279, 280, 332, 332, 345, 356, 359, 362, 377, 378]}, "(0, 0, ζ)": {"ζ = 0": [0, 0, 0, 54, 70, 70, 70, 70, 79, 81, 81, 81, 85, 91, 91, 104, 104, 116, 116, 120, 120, 130, 130, 131, 138, 138, 139, 154, 154, 158, 163, 169, 169, 176, 183, 185, 185, 185, 187, 187, 191, 196, 196, 200, 200, 209, 214, 214, 215, 215, 233, 241, 241, 241, 243, 243, 246, 248, 263, 264, 264, 266, 282, 282, 331, 333, 345, 345, 357, 357, 378, 387], "ζ = 1/4*": [35, 37, 58, 59, 59, 62, 63, 70, 81, 81, 84, 85, 92, 93, 99, 101, 101, 115, 116, 119, 122, 124, 130, 135, 135, 135, 137, 153, 155, 158, 159, 165, 173, 174, 177, 183, 183, 184, 187, 188, 196, 196, 197, 198, 198, 203, 208, 208, 216, 222, 225, 237, 237, 242, 244, 245, 248, 251, 263, 263, 266, 274, 278, 280, 332, 335, 345, 347, 354, 356, 381, 387], "ζ = 1/2": [51, 51, 54, 54, 70, 70, 72, 72, 74, 74, 92, 92, 96, 96, 96, 96, 109, 109, 118, 118, 118, 118, 131, 131, 135, 135, 141, 141, 164, 164, 164, 164, 166, 166, 178, 178, 181, 181, 181, 181, 195, 195, 197, 197, 207, 207, 208, 208, 218, 218, 227, 227, 237, 237, 248, 248, 254, 254, 260, 260, 272, 272, 277, 277, 335, 335, 349, 349, 352, 352, 385, 385]}}, "density_of_states": {"bin_width_cm-1": 20, "percent_of_modes": [0, 1, 5, 8, 8, 7, 9, 5, 9, 10, 8, 6, 6, 8, 1, 0, 3, 5, 1, 2]}, "mean_frequency_cm-1": 184, "mean_frequency_by_element_cm-1": {"La": 102, "Mn": 143, "Fe": 214, "S": 220}, "debye_temperature_of_the_mean_frequency_K": 352, "widest_gap_cm-1": 46, "branch_groups": [{"branches": 64, "range_cm-1": [0, 285], "kinetic_energy_percent": {"S": 57, "La": 28}}, {"branches": 2, "range_cm-1": [331, 336], "kinetic_energy_percent": {"S": 96}}, {"branches": 4, "range_cm-1": [344, 362], "kinetic_energy_percent": {"S": 64, "Fe": 35}}, {"branches": 2, "range_cm-1": [376, 387], "kinetic_energy_percent": {"S": 66, "Fe": 33}}], "zero_point_energy_meV_per_atom": 34.1, "vibrational_free_energy_meV_per_atom": {"50 K": 34, "100 K": 30, "200 K": 12, "298 K": -17, "600 K": -146, "1000 K": -378}, "vibrational_entropy_J_per_K_mol_atoms": {"50 K": 3.4, "100 K": 10.7, "200 K": 23.4, "298 K": 32.3, "600 K": 49.0, "1000 K": 61.6}, "isochoric_heat_capacity_J_per_K_mol_atoms": {"50 K": 6.7, "100 K": 14.7, "200 K": 21.2, "298 K": 23.1, "600 K": 24.5, "1000 K": 24.8}, "isochoric_specific_heat_at_298_K_J_per_g_K": 0.369, "mean_on_site_force_constant_N_per_m": {"La": 106, "Mn": 75, "Fe": 195, "S": 102}, "rms_displacement_along_one_axis_at_298_K_Å": {"La": 0.095, "Mn": 0.102, "Fe": 0.093, "S": 0.097}, "rms_displacement_along_one_axis_at_0_K_Å": {"La": 0.038, "Mn": 0.05, "Fe": 0.045, "S": 0.053}, "rms_displacement_by_axis_at_298_K_Å": {"La": {"c": 0.105, "perpendicular to c": 0.09}, "Mn": {"c": 0.097, "perpendicular to c": 0.104}, "Fe": {"c": 0.084, "perpendicular to c": 0.098}, "S": {"c": 0.101, "perpendicular to c": 0.095}}}, "structure": {"cell": {"a": 10.28, "c": 6}, "sites": [["La", "6c", 0.1396, 0.3755, 0], ["Mn", "2a", 0, 0, 0.2261], ["Fe", "2b", "1/3", "2/3", 0.5844], ["S", "2b", "1/3", "2/3", 0.2129], ["S", "6c", 0.0871, 0.2335, 0.4689], ["S", "6c", 0.1012, 0.5828, 0.7249]], "relaxed_in": "r²SCAN", "starting_structure": "a calculated one from the Materials Project"}, "ground_state": {"method": "r²SCAN", "program": "dft", "energy_above_hull_meV_per_atom": 0, "magnetic_order": "antiferromagnetic"}, "notes_on_the_results": {"notes": ["The zone's boundary is listed only where a wave doubles the cell. The softest mode there has 77% of its kinetic energy on La and 18% on S, and moves the atoms mostly perpendicular to c. La moves furthest.", "The forces are those of its calculated antiferromagnetic order at 0 K.", "The remaining notes are on the crystal's structure and ground state.", "Without a U, the gap in r²SCAN of a compound with moments on an open d shell can be several times too narrow."]}, "run_times": {"this_property": ["r²SCAN single point, 109 runs (spin-polarised): from 58 s (24 atoms, 72 k-points) to 7.4 min (48 atoms, 36 k-points) on 16 vCPUs, summing to 4.5 h.", "PBEsol+U single point (24 atoms, 36 k-points, spin-polarised): 52 s on 4 vCPUs (AMD EPYC).", "PBEsol+U single point (24 atoms, 112 k-points, spin-polarised): 29 s on 16 vCPUs (AMD EPYC).", "PBEsol+U relaxation (24 atoms, 36 k-points, spin-polarised, 6 steps): 43 s on 16 vCPUs (AMD EPYC).", "PBEsol+U single point with band energies, 4 runs (24 atoms, 112 k-points, spin-polarised): from 49 s (bands at 20 k-points) to 57 s (bands at 32 k-points) on 16 vCPUs (AMD EPYC), summing to 3.5 min.", "PBEsol+U DFPT permittivity and Born charges with their ground state (24 atoms, 54 k-points, 288-point k-mesh for the field's response in a reduced basis, spin-polarised): 18 min on 32 vCPUs (Intel Xeon).", "phonopy, phonon spectrum and thermal properties from given force constants (24 atoms): 6 s on 4 vCPUs (AMD EPYC).", "phonopy, phonon density of states from given force constants (24 atoms): 3 s on 4 vCPUs (AMD EPYC).", "phonopy, phonon dispersion from given force constants (24 atoms): 2 s on 4 vCPUs (AMD EPYC).", "Together these used 83 vCPU-hours."]}}